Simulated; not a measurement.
{"formula": "YF3", "space_group": "Pnma", "property": "electronic permittivity and Born charges", "method": {"name": "HSE06 perturbation theory, with the ions held, on the structure from r²SCAN", "program": "dft", "known_error": "In our tests of HSE06 on 19 crystals without moments, the electronic permittivity was typically 2% from the measured one, and at worst 35% too low."}, "notes": ["The indices and the reflectance, at normal incidence, hold well below the gap and above the vibrations, and the polarisability is by Clausius and Mossotti's relation. A single permittivity is a mean over directions, and the single index and the reflectance follow from the mean electronic permittivity. The principal indices are listed lowest first, and the birefringence is their spread.", "Tensors have x along a and y in the plane of a and b, and a Born tensor is that of the atom at its site's listed position, with a row for each direction of the field. An element's sites are numbered in the structure's order.", "The structure's stability wasn't tested in HSE06.", "The remaining notes are on the crystal's structure and ground state.", "The gap of a halide in r²SCAN is typically 25 to 35% too narrow, by our tests."], "values": {"electronic_permittivity": 2.47, "refractive_index": 1.57, "principal_refractive_indices": [1.554, 1.573, 1.59], "birefringence": 0.036, "reflectance_below_the_gap": 0.05, "electronic_polarisability_Å3_per_formula_unit": 3.76, "electronic_permittivity_tensor": [[2.53, 0, 0], [0, 2.47, 0], [0, 0, 2.41]], "born_charges_e": [{"site": "Y", "mean": 3.78, "tensor": [[3.91, 0, 0.24], [0, 3.81, 0], [0.12, 0, 3.6]]}, {"site": "F1", "mean": -1.25, "tensor": [[-1.42, 0, 0.23], [0, -0.75, 0], [0.25, 0, -1.58]]}, {"site": "F2", "mean": -1.26, "tensor": [[-1.25, 0.02, 0.23], [0.02, -1.53, 0.31], [0.25, 0.31, -1.01]]}]}, "measured": ["Measured: electronic permittivity 2.289 (along a, 295 K, polarized infrared reflectance).", "Measured: electronic permittivity 2.397 (along b, 295 K, polarized infrared reflectance).", "Measured: refractive index 1.46 (at 2500 nm)."], "structure": {"cell": {"a": 6.376, "b": 6.863, "c": 4.377}, "sites": [["Y", "4c", 0.1311, 0.25, 0.062], ["F", "4c", 0.4774, 0.25, 0.9118], ["F", "8d", 0.1653, 0.5632, 0.8796]], "relaxed_in": "r²SCAN", "starting_structure": "a measured one from the Crystallography Open Database"}, "ground_state": {"method": "r²SCAN", "program": "dft", "energy_above_hull_meV_per_atom": 0, "magnetic_order": "none"}, "run_times": {"this_property": ["HSE06 single point (16 atoms, 16 k-points): 33 s on 16 vCPUs (AMD EPYC).", "HSE06 DFPT permittivity and Born charges with their ground state (16 atoms, 16 k-points): 86 s on 16 vCPUs (AMD EPYC).", "Together these used 32 vCPU-minutes."]}}